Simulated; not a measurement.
{"material": "amorphous As₄₁Ge₁₈Te₄₁", "nominal_atomic_percent": {"As": 41.0, "Ge": 18.0, "Te": 41.0}, "how_its_cells_were_made": "A learned potential (a NEP) cooled 6 melts of about 100 atoms (starting temperature 1200 K) at 0.7 K/ps, under 0.3 GPa, and another, PET-MAD, annealed them. VASP, in r²SCAN+rVV10 without spin, then relaxed each glass's atoms and volume at 0 K. The melts were cooled under a load, which was chosen to bring six trial glasses near their measured densities. So fast a quench leaves more disorder than a real glass has, and the composition may really crystallise or unmix.", "cell": "Number 6 of 6. One cell's values scatter about the glass's.", "atoms_in_the_cell": {"As": 42, "Ge": 18, "Te": 42}, "structure": {"method": "A learned potential's quench, last relaxed in r²SCAN+rVV10 by our DFT code.", "cubic_cell_side_angstrom": 14.669, "positions_angstrom": {"As": [[7.21, 6.69, 7.99], [3.0, 13.75, 9.01], [10.31, 7.08, 4.21], [1.51, 12.32, 6.25], [9.41, 3.32, 5.51], [9.73, 13.9, 1.71], [9.97, 4.94, 9.26], [6.18, 7.25, 12.29], [10.94, 13.28, 10.91], [3.22, 8.24, 13.74], [12.84, 13.34, 4.13], [9.26, 9.37, 12.59], [7.99, 1.75, 6.82], [7.6, 4.41, 8.91], [14.3, 3.28, 11.37], [10.12, 1.63, 1.27], [12.72, 0.27, 13.83], [12.05, 11.55, 5.64], [8.37, 2.73, 2.64], [12.72, 6.69, 10.59], [1.67, 4.22, 0.01], [5.61, 8.65, 4.61], [6.51, 7.73, 2.46], [6.31, 1.42, 4.98], [11.5, 11.59, 14.6], [10.59, 13.64, 13.39], [4.75, 6.45, 7.4], [1.97, 10.39, 13.88], [5.44, 9.32, 13.52], [2.76, 10.22, 5.88], [2.27, 10.4, 11.43], [10.86, 4.74, 6.96], [4.74, 10.45, 11.42], [11.3, 4.99, 3.16], [14.25, 4.18, 5.96], [9.27, 4.83, 1.71], [12.98, 7.44, 5.54], [12.97, 0.63, 5.72], [0.91, 5.37, 7.71], [12.65, 3.25, 7.74], [0.28, 7.71, 7.09], [7.68, 5.1, 5.54]], "Ge": [[3.19, 2.32, 11.69], [5.62, 3.73, 5.48], [1.11, 4.96, 12.36], [9.21, 11.04, 3.72], [8.17, 6.22, 3.39], [12.88, 9.62, 4.29], [5.08, 13.97, 10.33], [7.55, 13.27, 0.73], [6.9, 2.44, 0.69], [6.03, 12.56, 6.51], [5.02, 12.6, 12.45], [13.95, 4.01, 0.59], [13.78, 4.77, 9.38], [1.46, 2.01, 2.96], [4.83, 5.96, 2.04], [0.49, 12.57, 4.04], [13.98, 11.69, 7.21], [13.23, 8.25, 8.78]], "Te": [[5.71, 1.56, 11.59], [6.59, 8.48, 9.89], [7.62, 12.66, 12.86], [4.51, 0.18, 6.41], [9.38, 9.32, 10.01], [0.21, 7.35, 11.97], [13.64, 10.67, 9.59], [3.4, 4.88, 11.14], [5.55, 0.24, 1.23], [13.03, 0.15, 11.24], [5.37, 4.46, 14.58], [8.29, 13.8, 3.99], [13.41, 14.13, 7.99], [13.55, 2.03, 2.22], [2.84, 7.58, 1.58], [9.22, 0.43, 9.77], [7.91, 9.47, 5.54], [9.6, 14.36, 6.4], [4.44, 3.85, 7.81], [10.86, 2.74, 10.34], [3.61, 7.62, 9.43], [7.09, 12.8, 9.21], [0.83, 1.81, 5.68], [7.26, 4.14, 11.47], [3.71, 4.78, 4.06], [4.36, 10.92, 7.89], [11.84, 9.61, 12.87], [0.31, 10.22, 2.9], [12.4, 3.87, 13.13], [3.57, 12.38, 14.63], [8.85, 2.07, 13.66], [13.87, 12.68, 0.03], [1.98, 1.7, 13.99], [7.38, 10.87, 1.73], [13.02, 6.23, 1.63], [1.97, 1.48, 9.54], [1.67, 12.94, 11.13], [10.98, 8.94, 2.51], [8.61, 6.79, 13.06], [4.45, 10.92, 3.93], [2.1, 14.07, 2.74], [11.14, 8.29, 7.23]]}}, "density": {"method": "The volume that VASP's r²SCAN+rVV10 gave after the learned potential's quench.", "known_error": "It was about 4% under the measured density in 32 chalcogenide glasses and films.", "g_per_cm3": 5.16}, "thermal_conductivity": {"method": "Calculated by the harmonic theory of Allen and Feldman, in r²SCAN+rVV10 without spin, by our plane-wave PAW DFT code. That relaxed the cell's atoms again at its volume, to 0.003 eV/Å, and found its force constants by perturbation theory, at 300 eV and Γ. They were interpolated to 4×4×4 wavevectors. The long-ranged forces of the Born charges are left out in this cell, where the filled and empty levels at that k-point, which may be a defect's, lie within 0.5 eV, and the levels there are smeared by 0.05 eV. A mode's diffusivity sums its couplings to the others by the heat flux, and we gave that sum's delta function a Gaussian's standard deviation of 0.35 meV, which is four spacings of the lower half of the modes. The modes have Bose–Einstein statistics, and the structure is frozen at every temperature. Anharmonicity, the long free paths of sound waves, any electrons' heat and a film's interfaces are left out.", "known_error": "It usually reads low, and it failed its check on changes. For about 35 chalcogenide glasses and films at room temperature, it gave a median of about 0.75 of the measured value, and 0.6 to 1.15 for eight in ten. Most bulk selenides read about 0.7, as did Ge₂Sb₂Te₅, the best-measured film, while one laboratory's films and two Te-rich glasses mostly read high. It followed the changes among bulk Ge–Ga–Se glasses, but among like tellurides it did worse than assuming none. Other temperatures are unchecked, and many such glasses soften or crystallise below 600 K.", "cautions": ["Some of these results are doubtful; see the notes after them."], "at_300_k_w_per_m_k": 0.136, "along_x_y_and_z_at_300_k_w_per_m_k": [0.114, 0.169, 0.127], "by_temperature_w_per_m_k": {"100 K": 0.127, "150 K": 0.133, "200 K": 0.135, "250 K": 0.136, "300 K": 0.136, "400 K": 0.137, "500 K": 0.137, "600 K": 0.137}, "notes_on_the_results": {"cautions": ["In this cell, some interpolated modes away from Γ are imaginary, and are left out."]}}, "run_times": ["r²SCAN+rVV10 relaxation, perturbation theory and Allen–Feldman sums in our DFT code (102 atoms): 1,035 s on 16 vCPUs (AMD EPYC)."]}